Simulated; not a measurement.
{"film": "amorphous SrTiO₃", "guest": "Au", "method": "Plane-wave PAW DFT in our DFT code, at Γ, in fixed periodic cells with one added atom of the guest. Many starts were proposed by a learned potential, and r²SCAN found every structure here, with a cutoff of 330 eV, coarse grids and a held total spin. Energies are single points at those structures, with a free spin and the program's search for lower electronic states, in r²SCAN, r²SCAN+rVV10 and PBEsol at 570 eV, and in HSE06 and DD-PBE0 at 510 eV. (The cutoffs are smooth, and the program's warnings quote their upper ends, 10% higher.) Another method may prefer another site, spin or path than r²SCAN's. DD-PBE0 is PBE0 with 1/ε∞ of exact exchange, here 0.26. A full shell with a wide gap was tested for a magnetic state only in r²SCAN. There is no spin–orbit coupling, and no thermal or zero-point term. A cell's highest filled and lowest empty Kohn–Sham levels are given where they lie at the guest, shifted for its images, which can put them outside the gap.", "cells": "The film is modelled by 6 periodic cells, with no surface, which were chosen from 8 for a low energy and a wide gap. First the learned potential PET-MAD-S 1.6 quenched them from the melt at a median rate of about 60 K/ps, with springs to keep hot anions from pairing. r²SCAN, in an earlier build of our DFT code, then aged each by keeping whichever of over 100 local disturbances lowered it, and r²SCAN+rVV10 relaxed it to zero stress. This record uses 2 of them.", "check_against_measurements": "We found no measured energy of solution or charge level to check these against. Ten ions' bonds in silica, two silicate glasses and As₂Se₃ were a mean of 3.7% from those in X-ray absorption, and mostly too long, which missed our mark of 3%. The measured ions have compensating charges nearby, which these lack, and six are in a glass of another composition.", "known_errors": "Cells scatter by a median 0.14 eV, and in 10 trials another seed's first search moved the stablest energy by a mean of 0.15 eV (each about 6% of a typical one), and at worst by 0.65 eV. In cells four times as large, 9 energies at charge +1 moved by a mean of 0.02 eV (about 1%), 16 at +2 by 0.10 eV (2%), and 10 at higher charges by 0.25 eV (5%), and at worst by 0.53 eV. About a tenth of charged sites have a potential that is centred away from the guest, and can be further off. VASP's r²SCAN, at the same structures, differed from 21 energies of solution by a mean of 0.04 eV (1.5%). A search twice as hard found a site over 0.1 eV lower for 16 of 81 charges, and ended that much higher for 3. Real films have rarer and deeper sites, and other defects, than a few small cells do, and their density may differ.", "film_alone": {"atoms_in_a_cell": {"O": 63, "Sr": 21, "Ti": 21}, "density_g_per_cm3": 4.22, "r²SCAN_permittivity_at_Γ_as_a_median_of_three_cells": {"static": 15.32, "optical": 3.8}, "gap_at_Γ_eV": {"r²SCAN": 3.57, "r²SCAN+rVV10": 3.56, "PBEsol": 3.17, "HSE06": 4.8, "DD-PBE0": 5.67}}, "definitions": "An energy of solution is that of moving one atom from its own crystal (fcc Au, relaxed in each semilocal method on a dense mesh), or from the vacuum, to the lowest site found in a cell. Any electrons go to or from the middle of that method's gap. A real contact sets another Fermi level, and each eV higher adds the charge × 1 eV, so a negative energy needn't mean that the metal dissolves. A charge is the whole cell's, and needn't be the guest's oxidation state. Its images are corrected by Kumagai and Oba's scheme. Charges from −1 to +3 were tried. A learned potential relaxed over 100 starts in a cell, in its voids and its bonds, and at each charge r²SCAN relaxed the lowest few and some others. In cell 1 r²SCAN also started from low sites found there for Mo, Ru and W. In cell 2 r²SCAN also started from low sites found there for Rh and Ru. The guest replaces no atom, so a slow reaction with the film could end lower. A charge has values only if r²SCAN leaves no loose electron, hole or spin in the film in at least half of the cells, though the film's own bonds may take up or give a pair of electrons. A level under 0 or over the gap lies in a band. Two of the film's atoms count as bonded up to 0.33 Å over their covalent radii's sum, unless both are Si, Ge, B or P and they share two or more N, O or C neighbours. A bond is listed as broken or made only if their distance also changes by over 0.5 Å, and a metal's contacts with metals, Si or Ge aren't listed.", "stablest_charge_at_mid-gap": {"r²SCAN": "+1", "r²SCAN+rVV10": "+1", "PBEsol": "+1", "HSE06": "+1", "DD-PBE0": "+1"}, "its_mean_energy_of_solution_eV": {"from_its_crystal": {"r²SCAN": 1.43, "r²SCAN+rVV10": 1.34, "PBEsol": 1.37}, "from_the_free_atom": {"r²SCAN": -2.0, "r²SCAN+rVV10": -2.48, "PBEsol": -2.36, "HSE06": -1.46, "DD-PBE0": -1.49}}, "references'_moments_μB": {"the_free_atom": 1.0}, "mean_charge_levels_over_the_valence_edge_eV": {"r²SCAN": {"+3/+1": 0.98, "+1/−1": 2.37}, "r²SCAN+rVV10": {"+3/+1": 0.97, "+1/−1": 2.37}, "PBEsol": {"+3/+1": 0.78, "+1/−1": 2.16}, "HSE06": {"+3/+1": 1.65, "+1/−1": 3.18}, "DD-PBE0": {"+3/+1": 2.09, "+1/−1": 3.64}}, "methods_agree_on": {"the_stablest_charge": true, "the_sign_from_its_crystal": true, "the_sign_from_the_free_atom": true}, "by_charge": {"−1": {"mean_from_its_crystal_eV": {"r²SCAN": 2.61, "r²SCAN+rVV10": 2.51, "PBEsol": 2.52}, "mean_from_the_free_atom_eV": {"r²SCAN": -0.82, "r²SCAN+rVV10": -1.31, "PBEsol": -1.21, "HSE06": 0.1, "DD-PBE0": 0.12}, "r²SCAN_lowest_sites": {"cell 1": {"from_its_crystal_eV": 2.66, "charge_correction_in_that_eV": 0.16, "film's_bonds_changed": "none", "neighbours_Å": "Sr 2.96, Sr 2.97, Sr 2.98, Sr 3.28, Sr 3.34", "guest's_Bader_charge_e": -0.72, "cell's_moment_μB": 0, "highest_filled_level": {"over_the_film's_valence_edge_eV": 1.51, "share_on_the_guest": 0.51}, "atoms_within_3.6_Å_of_the_guest_xyz": "Sr 1.16 1.47 -2.28; Sr 0.04 1.29 2.68; Sr -1.40 -2.55 0.64; O 1.24 -2.65 0.82; O 1.93 2.24 0.96; O 2.05 -0.89 -2.17; O -1.06 -1.08 2.79; O -1.10 2.49 -1.64; O -0.55 -0.63 -3.13; O -2.94 -1.16 -0.71; Sr -2.99 1.22 -0.55; O -2.10 1.98 1.63; Sr 3.14 -1.14 -0.13; Ti 0.72 -2.00 -2.70; O -0.98 -2.74 -1.91; O 2.85 -0.27 2.15; Ti -2.29 -1.38 -2.39"}, "cell 2": {"from_its_crystal_eV": 2.55, "charge_correction_in_that_eV": 0.15, "film's_bonds_changed": {"broken": {"Sr–O": 7, "Ti–O": 1}, "made": {"Sr–O": 7}}, "neighbours_Å": "O 2.32, Ti 2.63, Ti 2.90, Sr 3.00, Sr 3.32, Sr 3.42", "guest's_Bader_charge_e": -0.63, "cell's_moment_μB": 0, "highest_filled_level": {"over_the_film's_valence_edge_eV": 1.09, "share_on_the_guest": 0.35}, "atoms_within_3.6_Å_of_the_guest_xyz": "O 1.95 1.02 -0.73; Ti -1.80 -1.23 1.47; O -0.19 -2.24 1.70; Ti 1.43 -1.37 2.11; Sr -1.27 2.48 -1.10; O -2.65 0.42 1.65; O 0.11 1.50 -2.79; O 2.27 -2.20 0.74; Sr -0.40 -0.79 -3.20; Sr 0.24 -3.37 -0.55; O -2.65 -2.16 0.25; O 2.53 0.21 2.32; Ti 1.80 1.89 -2.27; O 0.18 -0.07 3.56; Sr 3.26 -1.01 -1.11"}}}, "0": {"mean_from_its_crystal_eV": {"r²SCAN": 2.66, "r²SCAN+rVV10": 2.57, "PBEsol": 2.65}, "mean_from_the_free_atom_eV": {"r²SCAN": -0.77, "r²SCAN+rVV10": -1.25, "PBEsol": -1.08, "HSE06": 0.01, "DD-PBE0": 0.0}, "r²SCAN_lowest_sites": {"cell 1": {"from_its_crystal_eV": 2.65, "film's_bonds_changed": "none", "neighbours_Å": "O 2.13, Sr 2.98, Sr 3.27, Sr 3.29, Sr 3.46", "guest's_Bader_charge_e": -0.17, "cell's_moment_μB": 1.0, "guest's_Hirshfeld_moment_μB": 0.49, "highest_filled_level": {"over_the_film's_valence_edge_eV": 1.5, "share_on_the_guest": 0.47}, "lowest_empty_level": {"over_the_film's_valence_edge_eV": 2.61, "share_on_the_guest": 0.48}, "atoms_within_3.6_Å_of_the_guest_xyz": "O -2.03 -0.21 0.60; O -0.17 -2.69 0.92; O 0.98 -1.95 -1.99; Sr 1.81 2.22 0.81; O 2.79 -0.16 1.02; Sr -1.89 -2.35 -0.94; Sr 1.17 0.20 -3.04; Sr -2.05 2.49 -0.63; O 0.52 1.17 3.11; O 2.13 1.97 -1.73; Sr 2.32 -2.57 0.22; Sr -1.42 -0.28 3.16; O -0.38 2.14 -2.72"}, "cell 2": {"from_its_crystal_eV": 2.67, "film's_bonds_changed": {"broken": {"Sr–O": 3, "Ti–O": 1}, "made": {"Sr–O": 4}}, "neighbours_Å": "O 2.16, O 2.44, Sr 3.06, Sr 3.15, Sr 3.15", "guest's_Bader_charge_e": -0.23, "cell's_moment_μB": 1.0, "guest's_Hirshfeld_moment_μB": 0.42, "highest_filled_level": {"over_the_film's_valence_edge_eV": 1.78, "share_on_the_guest": 0.43}, "lowest_empty_level": {"over_the_film's_valence_edge_eV": 2.69, "share_on_the_guest": 0.41}, "atoms_within_3.6_Å_of_the_guest_xyz": "O 1.63 1.38 -0.34; O -0.47 -1.62 1.76; O -2.23 0.85 1.45; Ti 1.22 -1.01 2.43; Ti -2.28 -0.92 1.76; Sr -1.70 2.47 -0.59; O -0.24 1.87 -2.44; O 2.30 -1.75 1.18; Sr -0.46 -0.49 -3.07; Sr -0.20 -3.12 -0.35; Sr 3.00 -0.67 -1.01; Ti 1.44 2.29 -1.91; O -2.84 -1.90 0.37"}}}, "+1": {"mean_from_its_crystal_eV": {"r²SCAN": 1.43, "r²SCAN+rVV10": 1.34, "PBEsol": 1.37}, "mean_from_the_free_atom_eV": {"r²SCAN": -2.0, "r²SCAN+rVV10": -2.48, "PBEsol": -2.36, "HSE06": -1.46, "DD-PBE0": -1.49}, "r²SCAN_lowest_sites": {"cell 1": {"from_its_crystal_eV": 1.21, "charge_correction_in_that_eV": 0.07, "film's_bonds_changed": {"made": {"Sr–O": 1}}, "neighbours_Å": "O 1.97, O 1.98, Sr 3.06, Sr 3.11, Sr 3.25", "guest's_Bader_charge_e": 0.29, "cell's_moment_μB": 0, "highest_filled_level": {"over_the_film's_valence_edge_eV": 0.05, "share_on_the_guest": 0.35}, "atoms_within_3.6_Å_of_the_guest_xyz": "O 0.15 -1.44 1.34; O -0.15 1.45 -1.34; O -1.35 -1.97 -1.60; Ti 1.52 2.36 -0.74; Ti -0.57 -0.68 2.84; O -1.76 0.75 2.31; O 1.01 2.72 0.90; Sr -2.42 1.85 0.27; O 2.81 0.98 -0.74; Sr 0.32 -0.75 -3.00; Sr 2.76 0.07 1.72; Sr 0.67 -3.18 -0.30; O 0.73 0.45 3.33; Ti -2.75 -0.94 -2.10"}, "cell 2": {"from_its_crystal_eV": 1.64, "charge_correction_in_that_eV": 0.05, "film's_bonds_changed": {"broken": {"Sr–O": 3, "Ti–O": 1}, "made": {"Sr–O": 4}}, "neighbours_Å": "O 1.99, O 2.03, Sr 2.90, Ti 2.95", "guest's_Bader_charge_e": 0.3, "cell's_moment_μB": 0, "atoms_within_3.6_Å_of_the_guest_xyz": "O 1.75 0.37 -0.85; O -1.87 -0.04 0.78; O -0.35 -2.47 1.24; Sr -1.54 2.06 -1.33; Ti 1.32 -1.82 1.91; Ti -2.12 -1.82 1.27; O -0.10 1.02 -2.95; Ti 1.57 1.42 -2.42; O 0.88 2.12 2.33; O 2.47 -0.31 2.20; Sr -1.52 1.73 2.62; O 0.14 -0.53 3.45; O 2.32 -2.56 0.58; O -0.98 3.34 0.60; Sr 3.03 1.75 0.81"}}}, "+2": {"mean_from_its_crystal_eV": {"r²SCAN": 2.65, "r²SCAN+rVV10": 2.56, "PBEsol": 2.79}, "mean_from_the_free_atom_eV": {"r²SCAN": -0.78, "r²SCAN+rVV10": -1.26, "PBEsol": -0.94, "HSE06": -0.2, "DD-PBE0": -0.24}, "r²SCAN_lowest_sites": {"cell 1": {"from_its_crystal_eV": 2.2, "charge_correction_in_that_eV": 0.21, "film's_bonds_changed": {"broken": {"Sr–O": 10}, "made": {"Sr–O": 6}}, "neighbours_Å": "O 2.14, O 2.16, O 2.17, O 2.19", "guest's_Bader_charge_e": 0.8, "cell's_moment_μB": 1.0, "guest's_Hirshfeld_moment_μB": 0.46, "highest_filled_level": {"over_the_film's_valence_edge_eV": 1.25, "share_on_the_guest": 0.39}, "lowest_empty_level": {"over_the_film's_valence_edge_eV": 2.3, "share_on_the_guest": 0.44}, "atoms_within_3.6_Å_of_the_guest_xyz": "O 1.92 -0.82 0.47; O -1.88 0.45 -0.97; O 0.04 -0.98 -1.94; O -0.11 0.85 2.02; Ti -1.45 0.17 -2.82; Ti 2.00 -2.53 -0.30; O 0.43 -3.24 0.23; Ti -0.75 -0.45 3.18; O -1.65 -1.70 2.30; Sr -1.63 -2.68 -1.08; Ti 1.60 -0.39 -3.10"}, "cell 2": {"from_its_crystal_eV": 3.1, "charge_correction_in_that_eV": 0.29, "film's_bonds_changed": "none", "neighbours_Å": "O 2.03, O 2.11, O 2.16, O 2.62, Sr 3.31", "guest's_Bader_charge_e": 0.72, "cell's_moment_μB": 1.0, "guest's_Hirshfeld_moment_μB": 0.4, "highest_filled_level": {"over_the_film's_valence_edge_eV": 0.01, "share_on_the_guest": 0.37}, "lowest_empty_level": {"over_the_film's_valence_edge_eV": 1.13, "share_on_the_guest": 0.4}, "atoms_within_3.6_Å_of_the_guest_xyz": "O 1.61 -1.13 -0.51; O -1.54 1.28 0.66; O -0.36 -1.06 1.85; O 1.69 1.56 -1.25; Ti 2.16 -0.12 -1.98; Ti -1.27 0.65 2.58; O 0.43 1.42 2.55; O -2.34 1.30 -1.92; Sr -3.25 -0.62 -0.02; Sr 0.74 3.14 0.74; Ti 1.28 -0.54 3.13; O 2.73 -0.32 2.12; Ti -2.22 2.59 -0.72; O 1.07 -0.04 -3.42; O -2.36 -1.79 -2.04"}}}, "+3": {"mean_from_its_crystal_eV": {"r²SCAN": 3.04, "r²SCAN+rVV10": 2.96, "PBEsol": 2.99}, "mean_from_the_free_atom_eV": {"r²SCAN": -0.39, "r²SCAN+rVV10": -0.86, "PBEsol": -0.74, "HSE06": 0.04, "DD-PBE0": 0.01}, "r²SCAN_lowest_sites": {"cell 1": {"from_its_crystal_eV": 2.23, "charge_correction_in_that_eV": 0.62, "film's_bonds_changed": {"broken": {"Sr–O": 9}, "made": {"Sr–O": 8}}, "neighbours_Å": "O 1.98, O 2.00, O 2.03, O 2.04", "guest's_Bader_charge_e": 1.13, "cell's_moment_μB": 0, "lowest_empty_level": {"over_the_film's_valence_edge_eV": 2.09, "share_on_the_guest": 0.37}, "atoms_within_3.6_Å_of_the_guest_xyz": "O 0.04 -0.88 -1.77; O 1.80 -0.74 0.47; O -1.77 0.54 -0.82; O -0.10 0.83 1.86; Ti -1.46 0.21 -2.74; Ti 1.97 -2.53 -0.30; O 0.40 -3.21 0.25; Ti -0.76 -0.40 3.14; O -1.67 -1.67 2.32; Sr -1.67 -2.71 -1.06; Ti 1.62 -0.37 -3.09"}, "cell 2": {"from_its_crystal_eV": 3.84, "charge_correction_in_that_eV": 0.7, "film's_bonds_changed": {"broken": {"Sr–O": 1}, "made": {"Sr–O": 2, "Ti–O": 1}}, "neighbours_Å": "O 1.97, O 1.97, O 2.05, O 2.06", "guest's_Bader_charge_e": 1.13, "cell's_moment_μB": 0, "lowest_empty_level": {"over_the_film's_valence_edge_eV": 1.61, "share_on_the_guest": 0.38}, "atoms_within_3.6_Å_of_the_guest_xyz": "O 0.53 -1.33 -1.35; O -0.97 -1.21 1.22; O -0.32 1.14 1.68; O 0.83 1.18 -1.46; O 1.93 -0.69 1.75; Ti 0.44 -0.87 2.76; Ti -2.20 0.36 2.01; Ti 1.44 -0.27 -2.65; O -2.79 1.23 0.42; Sr -0.18 3.21 0.34"}}}}, "run_times": ["the guest's starting places, by geometry alone, 2 runs: 7 to 8 s each on 4 vCPUs (AMD EPYC 9755).", "relaxations with a learned potential, and not DFT, 20 runs (106 atoms): 3 to 15 s each on one shared H100.", "relaxations at each charge, in r²SCAN at the searches' cutoff, in our DFT code, 2 runs (106 atoms): 137 to 169 s each on one H100.", "relaxations at each charge, in r²SCAN at the searches' cutoff, in our DFT code, 10 runs (106 atoms): 290 to 1,001 s each on 4 vCPUs (AMD EPYC 9755).", "relaxations of the film with the guest taken out, in r²SCAN at the searches' cutoff, in our DFT code, 4 runs (105 atoms): 300 to 910 s each on 4 vCPUs (AMD EPYC 9755).", "single points in r²SCAN, then r²SCAN+rVV10, then PBEsol, with the search for lower states, in our DFT code, 12 runs (105 to 106 atoms): 117 to 594 s each on 8 vCPUs (AMD EPYC, AMD EPYC 9755).", "single points in HSE06, then DD-PBE0, with the search for lower states, in our DFT code, 2 runs (105 atoms): 17 to 21 s each on one H200.", "single points in HSE06, then DD-PBE0, with the search for lower states, in our DFT code, 10 runs (106 atoms): 18 to 47 s each on one H100.", "the free atom in r²SCAN, in our DFT code (1 atoms): 26 s on 8 vCPUs (AMD EPYC).", "the free atom in r²SCAN+rVV10, in our DFT code (1 atoms): 33 s on 8 vCPUs (AMD EPYC).", "the free atom in PBEsol, in our DFT code (1 atoms): 16 s on 8 vCPUs (AMD EPYC).", "the free atom in HSE06, in our DFT code (1 atoms): 22 s on 8 vCPUs (AMD EPYC).", "the free atom in DD-PBE0, in our DFT code (1 atoms): 36 s on 8 vCPUs (AMD EPYC 9755).", "the guest's own crystal, relaxed in r²SCAN, in our DFT code (1 atoms): 10 s on 8 vCPUs (AMD EPYC).", "the guest's own crystal, relaxed in r²SCAN+rVV10, in our DFT code (1 atoms): 11 s on 8 vCPUs (AMD EPYC).", "the guest's own crystal, relaxed in PBEsol, in our DFT code (1 atoms): 8 s on 8 vCPUs (AMD EPYC)."]}